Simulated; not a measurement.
{"formula": "RuRh2Pd", "space_group": "R-3m", "property": "plasma frequency and Fermi velocity", "method": {"name": "r²SCAN", "program": "The DFT code and BoltzTraP2 26.3.1", "known_error": "In our tests on 28 metals, its plasma frequencies missed the measured ones by 13% in the median and were mostly too high, most of all in the magnets Fe and FeSn, at 1.7 and 2.6 times the measured."}, "notes": ["BoltzTraP2 interpolated the bands from 1064 irreducible k-points. The sums over the Fermi surface are at 300 K, without spin–orbit coupling. The plasma frequency is Drude's, unscreened. All electrons are taken to have one mean free path λ, which isn't calculated. Correlations that make electrons heavier are left out."], "values": {"plasma_frequency_eV": 7.64, "rms_fermi_velocity_1e5_m_per_s": 5.81, "resistivity_times_mean_free_path_1e-16_ohm_m2": 5.11, "lowest_plasma_frequency_eV": 6.01, "highest_plasma_frequency_eV": 8.33, "resistivity_times_mean_free_path_along_best_axis_1e-16_ohm_m2": 4.21, "resistivity_times_mean_free_path_along_worst_axis_1e-16_ohm_m2": 8.9}, "structure": {"cell": {"a": 2.699, "c": 26.546}, "sites": [["Ru", "3a", 0, 0, 0], ["Rh", "6c", 0, 0, 0.2533], ["Pd", "3b", 0, 0, 0.5]], "relaxed_in": "r²SCAN", "starting_structure": "a calculated one from the Alexandria database"}, "ground_state": {"method": "r²SCAN", "program": "dft", "energy_above_hull_meV_per_atom": 28, "magnetic_order": "none"}, "notes_on_the_results": {"notes": ["The plasma frequency is 8.33 eV in the ab plane and 6.01 along c, with a root mean square of 7.64. On their own k-mesh, these sums have 0.92 states per eV and atom at the Fermi level.", "The resistivity times λ is 4.21 × 10⁻¹⁶ Ω m² in the ab plane and 8.90 along c, with a harmonic mean of 5.11."]}, "run_times": {"this_property": ["r²SCAN single point with band energies, 4 runs (4 atoms, 1,024 k-points): from 7 s (bands at 160 k-points) to 19 s (bands at 320 k-points) on 4 vCPUs, summing to 48 s.", "r²SCAN single point with band energies (4 atoms, 1,024 k-points, bands at 1,064 k-points): 8 s on 16 vCPUs (AMD EPYC).", "BoltzTraP2, band interpolation and Boltzmann transport, 3 runs (4 atoms, 9 bands): from 16 s (160 irreducible k-points) to 26 s (1,064 irreducible k-points) on 4 vCPUs (AMD EPYC), summing to 62 s.", "Together these used 9.5 vCPU-minutes."]}}